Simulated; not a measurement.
{"formula": "In7AlP8", "space_group": "F-43m", "property": "point defect", "of": {"defect": "P on Al's site"}, "method": {"name": "HSE06 supercell at one k-point, with the atoms held where r²SCAN+rVV10 left them after a search in PBEsol, and corrected for its size", "program": "VASP 6.6.1, with our DFT code for the band gap and the permittivities, and pydefect 0.10.1 for the correction", "known_error": "This sort of defect wasn't checked systematically, but donors' levels deeper than 0.1 eV were 0.3 eV from measured ones on average, and anion vacancies' 0.5 eV."}, "notes": ["Charges from +2 to −2 were calculated, in a supercell of 64 atoms whose images lie 11.7 Å apart. There, at one mean-value k-point, away from Γ, VASP relaxed 15 defect structures with PBEsol, and then, with r²SCAN+rVV10, the best at each charge that the defect held. A relaxation stops, often at its first step in the second functional, once it is predicted to gain under 4 meV more in the first or 8 meV in the second, and that gain is counted. One that runs out of steps may have up to 50 meV left. The size correction (after Kumagai and Oba) uses a static permittivity of 12.0.", "Only the nearest neighbours are listed, so longer bonds may be left out.", "The remaining notes are on the crystal's structure and ground state.", "The gap in r²SCAN+rVV10 is typically 20 to 30% too narrow, by our tests."], "caution": "Some of these results are doubtful; see the notes after them.", "values": {"host_band_gap_eV": 1.7, "stable_charges": [2, 1, 0], "transition_levels": [{"charges": "+2/+1", "above_valence_band_eV": 0.86, "below_conduction_band_eV": 0.84}, {"charges": "+1/0", "above_valence_band_eV": 1.04, "below_conduction_band_eV": 0.66}]}, "structure": {"cell": {"a": 11.663}, "sites": [["In", "4a", 0, 0, 0], ["In", "24g", 0.0006, 0.25, 0.25], ["Al", "4b", 0.5, 0.5, 0.5], ["P", "16e", 0.3806, 0.3806, 0.3806], ["P", "16e", 0.875, 0.875, 0.875]], "relaxed_in": "r²SCAN+rVV10", "starting_structure": "an ordered model of a disordered alloy, made by putting other elements into a structure from the Materials Project or the Crystallography Open Database and relaxing it with the learned potential PET-OMat"}, "ground_state": {"method": "r²SCAN+rVV10", "program": "our DFT code", "energy_above_hull_meV_per_atom": 9, "magnetic_order": "none"}, "notes_on_the_results": {"notes": ["VASP then ran HSE06 on five of the defect's structures and on the perfect cell, with the atoms held. Those are the states that were stable in r²SCAN or might become so, and the hybrid hasn't tested any other charge. The valence-band top is the perfect cell's highest level, moved by r²SCAN's step from its k-point to the true top, and the gap of 1.7 eV is HSE06's by our DFT code.", "As the Fermi level rises through the gap, the defect's charge goes from +2 to +1, then 0. (+2/+1) lies 0.86 eV above the valence-band top and 0.84 eV below the conduction-band bottom. (+1/0) lies 1.04 eV above the valence-band top and 0.66 eV below the conduction-band bottom. No negative state was found to be stable in the gap (though −1 misses by under 0.01 eV).", "Counting from the valence-band top, the study from r²SCAN+rVV10's energies, in the same gap, has (+2/+1) at 0.72 eV; (+1/0) at 0.95 eV; (0/−1) at 1.61 eV.", "At a charge of +2, it has 4 P at 2.27 Å, where Al had 4 P at 2.41 Å. At a charge of +1, with one unpaired electron and 63% of the atoms' spin on four P, it has 4 P at 2.29 to 2.36 Å, where Al had 4 P at 2.41 Å. At a charge of 0, it has 4 P at 2.33 to 2.46 Å, where Al had 4 P at 2.41 Å.", "The charge +1 is stable by only 0.09 eV, which is within this method's error, so it may not be stable at all."]}, "run_times": {"this_property": ["Our DFT code, r²SCAN single point, 2 runs (16 atoms): 6 s (3×3×3 k-mesh) and 10 s (5×5×5 k-mesh) on 4 vCPUs (AMD EPYC).", "Our DFT code, r²SCAN single point with band energies, 3 runs (16 atoms): from 11 s (3×3×3 k-mesh, bands at 2 k-points) to 17 s (4×4×4 k-mesh, bands at 4 k-points) on 4 vCPUs (AMD EPYC), summing to 42 s.", "Our DFT code, HSE06 single point (16 atoms, 4×4×4 k-mesh): 47 s on 16 vCPUs (AMD EPYC).", "Our DFT code, r²SCAN DFPT Γ-point phonons, permittivity and Born charges with their ground state (16 atoms, 4×4×4 k-mesh, 4×4×4 k-mesh for the density and further k-points of its own for the field's response): 74 s on 16 vCPUs (AMD EPYC).", "pydefect, finite-size charge corrections, 19 runs: 2 to 3 s each on 4 vCPUs, summing to 44 s.", "Its runs, timed or not, include those on the perfect crystal, and the semilocal search for the defect's structures."]}}